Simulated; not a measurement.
{"formula": "K2Co(HPO3)2·2H2O", "space_group": "C2/m", "property": "altermagnetism and spin splitting", "method": {"name": "r²SCAN+U (U = 2.3 eV on Co)", "program": "dft", "known_error": "Its classing of a given order agreed with a second analysis for all 137 antiferromagnets in our tests, so it is as sure as the calculated order and structure."}, "notes": ["The remaining notes are on the crystal's structure and ground state.", "In our tests on oxides, the gap in r²SCAN with a U missed measured ones by 0.5 eV on average, and was about as often too wide as too narrow.", "r²SCAN+U can choose the wrong magnetic order, or give one to a crystal that really has none."], "caution": "The crystal's structure or ground state is in some doubt; see the notes after the results.", "values": {"is_altermagnet": false, "largest_spin_moment_within_a_sphere_μB": 2.64}, "structure": {"cell": {"a": 12.585, "b": 5.318, "c": 7.32, "beta": 115.88}, "sites": [["K", "4i", 0.3373, 0, 0.2134], ["Co", "2a", 0, 0, 0], ["H", "4i", 0.2301, 0, 0.6134], ["H", "8j", 0.0316, 0.1485, 0.3513], ["P", "4i", 0.3505, 0, 0.757], ["O", "4i", 0.0151, 0, 0.7157], ["O", "4i", 0.4223, 0, 0.6343], ["O", "8j", 0.1349, 0.2636, 0.1159]], "relaxed_in": "r²SCAN+U (U = 2.3 eV on Co)", "starting_structure": "a measured one from the Crystallography Open Database"}, "ground_state": {"method": "r²SCAN+U", "program": "dft", "energy_above_hull_meV_per_atom": 45, "magnetic_order": "antiferromagnetic"}, "notes_on_the_results": {"notes": ["In the calculated order, spins are opposed in all of the Co–Co pairs at 5.32 Å and in half at 6.83 Å. The real crystal's pattern can be another.", "It isn't an altermagnet, since a translation takes one spin's atoms to the other's, which makes the two spins' bands the same at every k-point. None of the orders that were searched is one.", "The remaining notes are on the crystal's structure and ground state.", "The lowest calculated mixture of competing phases rests on the fitted energy of Co, with which that metal's compounds are usually off by 0.1 eV for each of its atoms, and seldom by over 0.3. Alloys and other metal-rich compounds of Co are left out in r²SCAN+U, and one of them might lower the mixture."]}}